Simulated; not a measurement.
{"formula": "Sr2SiS4", "space_group": "P2_1/m", "property": "infrared spectrum", "method": {"name": "r²SCAN, from the harmonic vibrations at Γ and the Born charges", "program": "dft", "known_error": "In our tests of r²SCAN on 200 measured infrared and Raman lines of 41 crystals, half of the frequencies were within 1.6% and nine in ten within 7%, soft ones worst, but no intensity was compared with a measurement."}, "notes": ["By symmetry, the optical modes are 13Ag + 8Bg, seen in Raman spectra alone; and 7Au + 11Bu, seen in infrared spectra alone.", "The remaining notes are on the crystal's structure and ground state.", "The gap in r²SCAN is typically 20 to 30% too narrow, by our tests."], "caution": "Some of these results are doubtful; see the notes after them.", "structure": {"cell": {"a": 6.605, "b": 6.658, "c": 8.256, "beta": 108.23}, "sites": [["Sr", "2e", 0.2163, 0.25, 0.0485], ["Sr", "2e", 0.2749, 0.25, 0.5706], ["Si", "2e", 0.7787, 0.25, 0.2031], ["S", "2e", 0.583, 0.25, 0.3647], ["S", "2e", 0.6129, 0.25, 0.938], ["S", "4f", 0.0103, 0.5016, 0.7373]], "relaxed_in": "r²SCAN", "starting_structure": "a calculated one from the Materials Project"}, "values": {"infrared_active_lines": 18, "strongest_line_cm-1": null, "as_calculated_for_the_unstable_structure": {"strongest_line_cm-1": 524, "its_intensity_km_per_mol": 572, "total_intensity_km_per_mol": 2498, "highest_polar_longitudinal_frequency_cm-1": 573, "lines": [{"frequency_cm-1": -31, "symmetry": "Au (∥ b)", "relative_intensity": 29, "raman_active": false, "kinetic_energy": "S 68%, Sr 28%"}, {"frequency_cm-1": 135, "symmetry": "Bu (⊥ b)", "relative_intensity": 15, "raman_active": false, "kinetic_energy": "Sr 64%, S 35%"}, {"frequency_cm-1": 144, "symmetry": "Bu (⊥ b)", "relative_intensity": 37, "raman_active": false, "kinetic_energy": "S 53%, Sr 41%"}, {"frequency_cm-1": 156, "symmetry": "Bu (⊥ b)", "relative_intensity": 42, "raman_active": false, "kinetic_energy": "Sr 46%, S 42%"}, {"frequency_cm-1": 162, "symmetry": "Au (∥ b)", "relative_intensity": 18, "raman_active": false, "kinetic_energy": "S 74%, Sr 18%"}, {"frequency_cm-1": 225, "symmetry": "Au (∥ b)", "relative_intensity": 12, "raman_active": false, "kinetic_energy": "S 83%, Si 16%", "motion": "bends SiS₄ groups"}, {"frequency_cm-1": 294, "symmetry": "Bu (⊥ b)", "relative_intensity": 12, "raman_active": false, "kinetic_energy": "S 87%", "motion": "bends SiS₄ groups"}, {"frequency_cm-1": 520, "symmetry": "Au (∥ b)", "relative_intensity": 67, "raman_active": false, "kinetic_energy": "Si 63%, S 37%", "motion": "stretches Si–S antisymmetrically"}, {"frequency_cm-1": 524, "symmetry": "Bu (⊥ b)", "relative_intensity": 100, "raman_active": false, "kinetic_energy": "Si 67%, S 33%", "motion": "stretches Si–S antisymmetrically"}, {"frequency_cm-1": 544, "symmetry": "Bu (⊥ b)", "relative_intensity": 74, "raman_active": false, "kinetic_energy": "Si 63%, S 36%", "motion": "stretches Si–S antisymmetrically"}], "all_absorbing_lines_cm-1": [-31, 48, 89, 103, 135, 144, 156, 162, 169, 187, 224, 225, 270, 294, 407, 520, 524, 544], "their_relative_intensities": [29, 0, 7, 0, 15, 37, 42, 18, 6, 0, 2, 12, 6, 12, 8, 67, 100, 74]}}, "ground_state": {"method": "r²SCAN", "program": "dft", "energy_above_hull_meV_per_atom": 0, "magnetic_order": "none"}, "notes_on_the_results": {"notes": ["No line or strength counts as a value, since the structure is unstable.", "The Born charges, as means over directions and each element's atoms, are 2.53 for Sr, 2.52 for Si and −1.89 for S.", "An imaginary frequency means that in r²SCAN the crystal would distort along that vibration. Moving the atoms along the vibration at 31i cm⁻¹ would lower the space group to P2_1.", "The lines are at their harmonic, transverse frequencies, and a negative one is imaginary. Stability away from Γ wasn't calculated. Only some are described one by one, mostly the strongest. Intensities are areas, averaged over directions and for a mole of the formula as it's written. A relative one has the largest as 100. Brackets give the direction of the field that is absorbed. Only the main shares of the kinetic energy are given. A line with no motion named may still stretch bonds.", "The remaining notes are on the crystal's structure and ground state.", "Learned potentials relaxed some other structures of this formula and put them higher, and DFT didn't calculate them, so one may still be lower."]}, "run_times": {"this_property": ["r²SCAN DFPT Γ-point phonons, permittivity and Born charges with their ground state (14 atoms, 24 k-points, 32-point k-mesh for the field's response in a reduced basis): 2.0 min on 16 vCPUs (AMD EPYC)."]}}